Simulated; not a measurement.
{"film": "hydrogenated amorphous silicon carbide (SiC:H) with 42% H", "guest": "Al", "method": "Plane-wave PAW DFT in our DFT code, at Γ, in fixed periodic cells with one added atom of the guest. Many starts were proposed by a learned potential, and r²SCAN found every structure here, with a cutoff of 330 eV, coarse grids and a held total spin. Energies are single points at those structures, with a free spin and the program's search for lower electronic states, in r²SCAN, r²SCAN+rVV10 and PBEsol at 570 eV, and in HSE06 and DD-PBE0 at 510 eV. (The cutoffs are smooth, and the program's warnings quote their upper ends, 10% higher.) Another method may prefer another site, spin or path than r²SCAN's. DD-PBE0 is PBE0 with 1/ε∞ of exact exchange, here 0.24. A full shell with a wide gap was tested for a magnetic state only in r²SCAN. There is no spin–orbit coupling, and no thermal or zero-point term. A cell's highest filled and lowest empty Kohn–Sham levels are given where they lie at the guest, shifted for its images, which can put them outside the gap.", "cells": "The film is modelled by 5 periodic cells, with no surface, which were chosen from 12 for a low energy and a wide gap. Each was built from chosen groups, with no dangling bond, by Wooten, Winer and Weaire's bond switching on our own rough springs, at a chosen 1.95 g/cm³, so its chemistry is assumed, and a deposited film has more defects. The learned potential PET-MAD-S 1.6 then relaxed each, with or without a brief anneal, and kept whichever of 70 or more local disturbances lowered it, and r²SCAN+rVV10 relaxed it to zero stress. This record uses 3 of them.", "check_against_measurements": "We found no measured energy of solution or charge level to check these against. Ten ions' bonds in silica, two silicate glasses and As₂Se₃ were a mean of 3.7% from those in X-ray absorption, and mostly too long, which missed our mark of 3%. The measured ions have compensating charges nearby, which these lack, and six are in a glass of another composition.", "known_errors": "Cells scatter by a median 0.14 eV, and in 10 trials another seed's first search moved the stablest energy by a mean of 0.15 eV (each about 6% of a typical one), and at worst by 0.65 eV. In cells four times as large, 9 energies at charge +1 moved by a mean of 0.02 eV (about 1%), 16 at +2 by 0.10 eV (2%), and 10 at higher charges by 0.25 eV (5%), and at worst by 0.53 eV. About a tenth of charged sites have a potential that is centred away from the guest, and can be further off. VASP's r²SCAN, at the same structures, differed from 21 energies of solution by a mean of 0.04 eV (1.5%). A search twice as hard found a site over 0.1 eV lower for 16 of 81 charges, and ended that much higher for 3. Real films have rarer and deeper sites, and other defects, than a few small cells do, and their density may differ.", "film_alone": {"atoms_in_a_cell": {"Si": 40, "C": 44, "H": 60}, "density_g_per_cm3": 1.98, "r²SCAN_permittivity_at_Γ_as_a_median_of_three_cells": {"static": 5.76, "optical": 4.25}, "gap_at_Γ_eV": {"r²SCAN": 3.09, "r²SCAN+rVV10": 3.06, "PBEsol": 2.67, "HSE06": 3.7, "DD-PBE0": 4.37}}, "definitions": "An energy of solution is that of moving one atom from its own crystal (fcc Al, relaxed in each semilocal method on a dense mesh), or from the vacuum, to the lowest site found in a cell. Any electrons go to or from the middle of that method's gap. A real contact sets another Fermi level, and each eV higher adds the charge × 1 eV, so a negative energy needn't mean that the metal dissolves. A charge is the whole cell's, and needn't be the guest's oxidation state. Its images are corrected by Kumagai and Oba's scheme. Charges from 0 to +3 were tried. A learned potential relaxed over 100 starts in a cell, in its voids and its bonds, and at each charge r²SCAN relaxed the lowest few and some others. The guest replaces no atom, so a slow reaction with the film could end lower. A charge has values only if r²SCAN leaves no loose electron, hole or spin in the film in at least half of the cells, though the film's own bonds may take up or give a pair of electrons. A level under 0 or over the gap lies in a band. Two of the film's atoms count as bonded up to 0.33 Å over their covalent radii's sum, unless both are Si, Ge, B or P and they share two or more N, O or C neighbours. A bond is listed as broken or made only if their distance also changes by over 0.5 Å, and a metal's contacts with metals, Si or Ge aren't listed.", "stablest_charge_at_mid-gap": {"r²SCAN": "0", "r²SCAN+rVV10": "0", "PBEsol": "0", "HSE06": "0", "DD-PBE0": "0"}, "its_mean_energy_of_solution_eV": {"from_its_crystal": {"r²SCAN": 1.3, "r²SCAN+rVV10": 1.22, "PBEsol": 1.49}, "from_the_free_atom": {"r²SCAN": -2.29, "r²SCAN+rVV10": -2.51, "PBEsol": -2.32, "HSE06": -1.98, "DD-PBE0": -1.98}}, "references'_moments_μB": {"the_free_atom": 1.0}, "mean_charge_levels_over_the_valence_edge_eV": {"r²SCAN": {"+3/+1": -0.4, "+1/0": 1.25}, "r²SCAN+rVV10": {"+3/+1": -0.4, "+1/0": 1.25}, "PBEsol": {"+3/+1": -0.49, "+1/0": 1.32}, "HSE06": {"+3/+1": -0.05, "+1/0": 1.74}, "DD-PBE0": {"+3/+1": 0.28, "+1/0": 2.07}}, "methods_agree_on": {"the_stablest_charge": true, "the_sign_from_its_crystal": true, "the_sign_from_the_free_atom": true}, "by_charge": {"0": {"mean_from_its_crystal_eV": {"r²SCAN": 1.3, "r²SCAN+rVV10": 1.22, "PBEsol": 1.49}, "mean_from_the_free_atom_eV": {"r²SCAN": -2.29, "r²SCAN+rVV10": -2.51, "PBEsol": -2.32, "HSE06": -1.98, "DD-PBE0": -1.98}, "r²SCAN_lowest_sites": {"cell 1": {"from_its_crystal_eV": 1.73, "the_same_in_VASP_6.6.1_eV": 1.73, "film's_bonds_changed": {"broken": {"Si–C": 1, "C–H": 1}}, "neighbours_Å": "H 1.61, H 1.84, C 1.96, C 1.98, Si 2.91", "cell's_moment_μB": 1.0, "guest's_Hirshfeld_moment_μB": 0.12, "highest_filled_level": {"over_the_film's_valence_edge_eV": 0.48, "share_on_the_guest": 0.08}, "lowest_empty_level": {"over_the_film's_valence_edge_eV": 2.06, "share_on_the_guest": 0.11}, "atoms_within_3.6_Å_of_the_guest_xyz": "H -1.51 -0.44 0.35; H -1.12 0.94 -1.11; C 0.79 -1.18 -1.36; C 0.98 0.28 1.70; H 0.34 -2.14 -1.03; H -1.50 -1.41 1.94; Si 0.79 -1.46 2.34; H 1.13 -2.38 1.24; Si 1.63 2.02 -1.33; Si -0.31 -0.95 -2.86; H -1.32 1.59 2.23; H -1.06 2.84 0.16; Si 2.77 0.57 1.18; Si -1.03 1.83 -2.32; Si 0.01 1.38 2.86; H -1.70 -1.33 -2.45; Si 2.62 -1.63 -1.41; C 2.61 2.22 0.26; C -1.05 -1.91 2.82"}, "cell 2": {"from_its_crystal_eV": 0.83, "film's_bonds_changed": {"broken": {"Si–C": 3}, "made": {"Si–Si": 1}}, "neighbours_Å": "C 1.95, C 1.97, C 1.98", "cell's_moment_μB": 1.0, "guest's_Hirshfeld_moment_μB": 0.03, "atoms_within_3.6_Å_of_the_guest_xyz": "C 0.51 0.39 1.85; C -1.28 0.93 -1.17; C 1.48 -1.01 -0.84; H -1.96 -0.97 0.39; H 1.62 -1.89 -0.20; Si 0.30 1.51 -1.99; Si -0.15 -1.31 2.28; C -1.73 -1.74 1.15; Si -0.54 1.91 1.97; H -1.87 1.71 1.35; Si 0.84 -1.39 -2.54; Si 1.58 2.60 -0.40; Si -2.02 -0.22 -2.42; Si 3.11 0.00 -0.70; Si 2.29 1.04 2.05; C 2.91 1.57 0.36; C -0.95 -1.78 -2.73; C 1.00 0.34 -3.28; C 0.44 3.29 1.10; H 2.21 -1.94 2.02"}, "cell 3": {"from_its_crystal_eV": 1.33, "film's_bonds_changed": {"broken": {"Si–C": 2}}, "neighbours_Å": "C 1.93, C 1.95, Si 2.39", "cell's_moment_μB": 1.0, "guest's_Hirshfeld_moment_μB": 0.16, "lowest_empty_level": {"over_the_film's_valence_edge_eV": 1.4, "share_on_the_guest": 0.16}, "atoms_within_3.6_Å_of_the_guest_xyz": "C -1.87 -0.33 -0.33; C 1.07 0.02 1.63; Si 0.87 2.10 -0.73; Si -1.49 -2.09 -0.46; Si 2.66 0.27 0.71; H -0.11 -0.22 -2.83; H 2.71 -0.83 -0.29; Si -2.78 0.20 1.18; Si 1.06 1.81 2.22; Si -2.32 0.46 -1.95; H 1.27 -2.84 0.09; C 0.28 3.07 0.92; C 2.66 1.86 -0.27; C -0.89 0.49 -3.16; C -2.09 -0.63 2.77; Si 1.33 -1.09 3.09"}}}, "+1": {"mean_from_its_crystal_eV": {"r²SCAN": 1.6, "r²SCAN+rVV10": 1.51, "PBEsol": 1.51}, "mean_from_the_free_atom_eV": {"r²SCAN": -1.99, "r²SCAN+rVV10": -2.23, "PBEsol": -2.3, "HSE06": -1.87, "DD-PBE0": -1.87}, "r²SCAN_lowest_sites": {"cell 1": {"from_its_crystal_eV": 1.98, "the_same_in_VASP_6.6.1_eV": 1.99, "charge_correction_in_that_eV": 0.28, "film's_bonds_changed": {"broken": {"C–H": 1}}, "neighbours_Å": "H 1.54, C 1.89, C 2.01", "cell's_moment_μB": 0, "atoms_within_3.6_Å_of_the_guest_xyz": "H -1.08 0.41 1.02; C 0.15 -1.08 -1.55; C 1.70 1.03 0.34; H 0.78 -0.99 1.78; H -0.74 -1.70 -1.50; H -1.03 2.16 -0.80; H -2.39 -0.97 0.20; Si 2.17 -0.53 1.34; Si 1.43 1.88 -1.47; Si 1.07 2.05 1.85; C -0.33 2.55 -1.54; Si 1.75 -2.07 -1.32; H -1.24 2.58 1.08; H -2.96 0.50 -0.91; H 1.00 1.03 2.94; Si 0.43 -0.41 -3.27; H -2.39 1.15 2.04; C 2.78 -1.89 0.30; C -0.57 2.90 1.87; H -0.73 2.31 -2.53; C 1.83 0.83 -2.95"}, "cell 2": {"from_its_crystal_eV": 1.48, "charge_correction_in_that_eV": 0.26, "film's_bonds_changed": {"broken": {"Si–C": 1, "Si–H": 1}, "made": {"Si–H": 1}}, "neighbours_Å": "H 1.57, C 1.97, H 1.97, H 2.08, Si 2.43", "cell's_moment_μB": 0, "atoms_within_3.6_Å_of_the_guest_xyz": "H -1.45 -0.46 0.38; C 0.79 0.27 -1.78; H -1.12 1.52 -0.56; H 0.43 -1.98 -0.48; Si 1.83 1.11 1.14; C 0.70 -2.40 0.51; Si -0.35 1.79 -1.85; H -0.17 -0.17 3.02; H -1.46 -2.14 -1.64; H -1.27 -1.39 2.46; H -0.69 2.61 1.57; Si 0.25 -0.99 -3.03; Si -0.88 -2.58 1.71; Si 2.65 -1.90 0.76; H 1.37 1.52 2.65; C 2.95 -0.28 1.81; Si 2.55 0.69 -2.29; H -3.12 1.16 1.07; C -1.40 -1.82 -2.69"}, "cell 3": {"from_its_crystal_eV": 1.33, "charge_correction_in_that_eV": 0.3, "film's_bonds_changed": {"broken": {"Si–C": 1, "C–H": 2}, "made": {"Si–H": 1, "C–H": 1}}, "neighbours_Å": "H 1.69, H 1.76, C 1.89, C 1.90", "cell's_moment_μB": 0, "atoms_within_3.6_Å_of_the_guest_xyz": "H -1.27 -0.67 -0.89; H -0.40 1.62 -0.56; C 1.29 -0.82 -1.10; C -0.26 -0.05 1.88; H -0.05 -1.12 1.97; H 1.94 1.60 0.71; Si -2.77 -0.38 -0.68; Si 2.87 -0.29 -0.25; C 2.48 0.80 1.27; Si -1.75 2.33 -0.12; C -2.77 0.95 0.64; Si 1.23 0.68 2.70; Si 0.92 -0.49 -2.90; Si -2.03 0.22 2.31; Si 1.73 -2.58 -0.65; H 0.41 0.91 -3.05; H 0.97 -3.08 0.53; H -1.15 -1.72 -2.61; H -2.26 -2.57 0.16; H -0.43 -2.68 2.11"}}}, "+3": {"mean_from_its_crystal_eV": {"r²SCAN": 5.49, "r²SCAN+rVV10": 5.37, "PBEsol": 5.17}, "mean_from_the_free_atom_eV": {"r²SCAN": 1.9, "r²SCAN+rVV10": 1.63, "PBEsol": 1.36, "HSE06": 1.93, "DD-PBE0": 1.94}, "r²SCAN_lowest_sites": {"cell 1": {"from_its_crystal_eV": 5.85, "the_same_in_VASP_6.6.1_eV": 5.92, "charge_correction_in_that_eV": 2.13, "film's_bonds_changed": {"broken": {"Si–Si": 1, "Si–H": 1, "C–H": 1}, "made": {"Si–H": 2}}, "neighbours_Å": "H 1.54, C 1.92, C 2.02, H 2.09", "cell's_moment_μB": 0, "atoms_within_3.6_Å_of_the_guest_xyz": "H -1.16 0.48 0.89; C 0.21 -1.11 -1.55; C 1.70 1.04 0.32; H 0.74 -0.98 1.70; H -0.71 -1.70 -1.56; H -1.03 2.15 -0.91; Si 2.16 -0.52 1.32; H -2.39 -1.00 0.19; Si 1.45 1.89 -1.46; Si 1.06 2.04 1.85; Si 1.63 -2.22 -1.18; C -0.30 2.56 -1.61; H -1.24 2.56 1.06; H -2.94 0.49 -0.90; H 1.00 1.00 2.92; H -2.38 1.10 2.02; Si 0.47 -0.42 -3.28; C 2.77 -1.88 0.27; C -0.58 2.87 1.87; H -0.66 2.35 -2.61; C 1.86 0.83 -2.96"}, "cell 2": {"from_its_crystal_eV": 5.42, "charge_correction_in_that_eV": 2.29, "film's_bonds_changed": {"broken": {"Si–C": 2}, "made": {"Si–C": 1}}, "neighbours_Å": "H 1.74, H 1.82, C 1.96, C 2.21", "cell's_moment_μB": 0, "atoms_within_3.6_Å_of_the_guest_xyz": "H 0.12 0.02 1.74; H 0.84 -1.49 -0.62; C -1.88 0.34 -0.45; C 2.10 0.64 0.28; H 0.35 1.87 -1.28; H 1.86 0.97 1.29; H 2.00 1.43 -0.46; Si 2.40 -1.18 -0.16; C -0.44 2.49 -1.73; Si -0.81 0.37 2.96; Si -1.91 1.37 -2.02; Si -2.65 1.76 0.72; H 1.79 -1.85 2.08; Si -3.06 -1.18 -0.74; C -1.68 1.89 2.38; H 1.19 3.25 0.65; H 1.93 -0.06 2.98"}, "cell 3": {"from_its_crystal_eV": 5.2, "charge_correction_in_that_eV": 1.98, "film's_bonds_changed": {"broken": {"Si–C": 1, "Si–Si": 1, "C–H": 2}, "made": {"Si–H": 1, "C–H": 1}}, "neighbours_Å": "H 1.71, H 1.75, C 1.89, C 1.90", "cell's_moment_μB": 0, "atoms_within_3.6_Å_of_the_guest_xyz": "H -1.26 -0.72 -0.90; H -0.37 1.60 -0.59; C 1.28 -0.84 -1.11; C -0.23 -0.08 1.88; H -0.02 -1.15 1.96; H 1.96 1.57 0.70; Si -2.74 -0.40 -0.70; Si 2.85 -0.32 -0.27; Si -1.72 2.32 -0.14; C 2.51 0.76 1.24; C -2.74 0.92 0.62; Si 1.26 0.66 2.69; Si -2.00 0.19 2.30; Si 0.95 -0.49 -2.89; Si 1.69 -2.61 -0.65; H 0.50 0.92 -3.08; H 0.95 -3.09 0.54; H -1.10 -1.69 -2.63; H -0.37 -2.71 2.10; H -2.30 -2.60 0.10"}}}}, "charges_with_no_value": {"+2": "In r²SCAN a hole lies in the film, or in a new bond between its anions, in most or all of the cells."}, "doubts": ["Some of these results are doubtful; see the notes after them."], "notes_on_the_results": {"doubts": ["No lower charge than the stablest was tried.", "At charge +3 in cell 2, in PBEsol, a hole lies in the film, or in a new bond between its anions.", "At charge +3 in cell 3, in PBEsol, a hole lies in the film, or in a new bond between its anions."]}, "run_times": ["relaxations with a learned potential, and not DFT, 24 runs (145 atoms): 4 to 24 s each on one shared H100.", "relaxations at each charge, in r²SCAN at the searches' cutoff, in our DFT code, 3 runs (145 atoms): 586 to 950 s each on 8 vCPUs (AMD EPYC).", "single points in r²SCAN, then r²SCAN+rVV10, then PBEsol, with the search for lower states, in our DFT code, 12 runs (144 to 145 atoms): 31 to 187 s each on 8 vCPUs (AMD EPYC).", "single points in HSE06, then DD-PBE0, with the search for lower states, in our DFT code, 12 runs (144 to 145 atoms): 13 to 31 s each on one H200.", "relaxations of the film with the guest taken out, in r²SCAN at the searches' cutoff, in our DFT code, 3 runs (144 atoms): 282 to 343 s each on 4 vCPUs (AMD EPYC).", "single points in r²SCAN, with the search for lower states, in our DFT code, 3 runs (144 atoms): 45 to 149 s each on 8 vCPUs (AMD EPYC).", "relaxations at each charge, in r²SCAN at the searches' cutoff, in our DFT code, 2 runs (145 atoms): 207 to 362 s each on 4 vCPUs (AMD EPYC).", "the free atom in r²SCAN, in our DFT code (1 atoms): 227 s on 8 vCPUs (AMD EPYC).", "the free atom in r²SCAN+rVV10, in our DFT code (1 atoms): 298 s on 8 vCPUs (AMD EPYC).", "the free atom in PBEsol, in our DFT code (1 atoms): 52 s on 8 vCPUs (AMD EPYC).", "the free atom in HSE06, in our DFT code (1 atoms): 107 s on 8 vCPUs (AMD EPYC).", "the free atom in DD-PBE0, in our DFT code (1 atoms): 183 s on 8 vCPUs (AMD EPYC).", "the guest's own crystal, relaxed in r²SCAN, in our DFT code (1 atoms): 9 s on 8 vCPUs (AMD EPYC).", "the guest's own crystal, relaxed in r²SCAN+rVV10, in our DFT code (1 atoms): 8 s on 8 vCPUs (AMD EPYC).", "the guest's own crystal, relaxed in PBEsol, in our DFT code (1 atoms): 6 s on 8 vCPUs (AMD EPYC)."]}